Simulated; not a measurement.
{"formula": "Ag2CdTiS4", "space_group": "I-42m", "property": "orbital make-up of the electronic states", "method": {"name": "r²SCAN, with Löwdin's projections of the states", "program": "our DFT code", "known_error": "In our tests on 61 crystals, our DFT code and VASP agreed within 0.05 eV on a centre and 1 point on a share nine times in ten, but another choice of orbitals often changes a share by 10 to 60% of itself, and typically moves a centre by 0.1 eV, or by 0.3 for an early metal's d and 0.7 for a metal's p."}, "notes": ["Our DFT code projects the states on free atoms' orbitals, made orthogonal by Löwdin's method, and our own script averages over energy, so counts and shares are approximate.", "A shell's centre is the mean energy of the middle 80% of its filled states, over all its element's atoms, and its marks are the means around their 10% and 90% points. Its count includes its share of the bonds, so a formally empty shell has one too.", "In our tests against measurement (in arXiv:1505.05245 and arXiv:2007.11150), r²SCAN put the d states of Zn and Cd 1.6 to 3.2 eV too high.", "The shares of the highest filled and the lowest empty state are means over any states that are degenerate with them. Those within 0.3 eV can differ, since a flatter band nearby can outweigh that state.", "The rest of the states lies in shells that aren't named, such as most elements' outer s, or in no orbital, as between the atoms. Most metals' empty p shells aren't projected on, so their neighbours' counts and shares take in part of that weight.", "The remaining notes are on the crystal's structure and ground state.", "r²SCAN puts Cu's and Ag's filled d levels too high, so such a compound's gap is typically 0.6 to 1.1 eV too narrow, and can close."], "values": {"filled_shells": {"Ag 4d": {"electrons_per_atom": 9.8, "centre_eV": -3.11, "lower_mark_eV": -4.3, "upper_mark_eV": -1.2}, "Cd 4d": {"electrons_per_atom": 10.0, "centre_eV": -8.29, "lower_mark_eV": -8.3, "upper_mark_eV": -8.1}, "Ti 3d": {"electrons_per_atom": 2.6, "centre_eV": -2.55, "lower_mark_eV": null, "upper_mark_eV": -0.9}, "S 3p": {"electrons_per_atom": 4.9, "centre_eV": -2.85, "lower_mark_eV": -4.5, "upper_mark_eV": -0.8}}, "shares_within_0.3_eV_of_the_valence_band_top_percent": {"S 3p": 67, "Ag 4d": 28, "Ti 3d": 2, "the rest": 3}, "shares_within_0.3_eV_of_the_conduction_band_bottom_percent": {"Ti 3d": 72, "S 3p": 4, "Ag 4d": 1, "the rest": 23}, "shares_of_the_highest_filled_state_percent": {"S 3p": 72, "Ag 4d": 26, "Cd 4d": 1, "the rest": 2}, "shares_of_the_lowest_empty_state_percent": {"Ti 3d": 75, "S 3p": 1, "the rest": 24}}, "structure": {"cell": {"a": 5.69, "c": 11.516}, "sites": [["Ag", "4d", 0, 0.5, 0.25], ["Cd", "2a", 0, 0, 0], ["Ti", "2b", 0, 0, 0.5], ["S", "8i", 0.2296, 0.2296, 0.3837]], "relaxed_in": "r²SCAN", "starting_structure": "a calculated one from the Alexandria database"}, "ground_state": {"method": "r²SCAN", "program": "our DFT code", "energy_above_hull_meV_per_atom": 27, "magnetic_order": "none"}, "notes_on_the_results": {"notes": ["Part of Ti 3d lies far down, among the s bands, which pull its lower mark down to −6.8 eV, so that isn't given as a value.", "Energies are from the valence-band top, and states are counted down to −12 eV, or −17 for Cd 4d, Ti 3d and S 3p. A shell may have gaps between its marks, so its centre is a mean and needn't be a level. Weight in a distant band can pull a mark far out, and the centre too."]}, "run_times": {"this_property": ["Our DFT code, r²SCAN single point with density of states (8 atoms, 5×5×5 k-mesh, 11×11×11 k-mesh for the density of states): 27 s on 16 vCPUs (Intel Xeon)."]}}